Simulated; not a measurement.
{"formula": "Ga0.867As0.133P", "space_group": "F-43m", "property": "random alloy", "of": {"alloy": "Ga1-xAsxP", "x": 0.133}, "method": {"name": "r²SCAN on a special quasirandom cell of 60 atoms, at 0 K and without the entropy of mixing; the gap is HSE06's without spin–orbit coupling, from that cell's highest filled level to its lowest empty one", "program": "The DFT code, and icet 4.0 for the arrangement", "known_error": "In our tests on 27 semiconductors to which it gave under 1 eV, HSE06 missed the measured gap by 0.2 eV on average."}, "notes": ["The gap is that of one small arrangement, whose outermost levels may lie on a few atoms, so it can differ in a larger cell.", "Neither end member was found to have moments, and the cell was calculated without spin.", "The cell holds only 4 As atoms, so it is a rough stand-in for a random alloy.", "The distances are means over each shared site's 4 nearest atoms in the structure that is given, and leave out any bond that the cell has formed since."], "caution": "Some of these results are doubtful; see the notes after them.", "structure": {"cell": {"a": 5.492}, "sites": [[{"Ga": 0.867, "As": 0.133}, "4a", 0, 0, 0], ["P", "4c", 0.25, 0.25, 0.25]], "relaxed_in": "r²SCAN", "starting_structure": "one between the relaxed GaP and AsP, both begun in the structure of GaP, which is a measured one from the Crystallography Open Database"}, "values": {"band_gap_eV": 0.92, "mixing_energy_meV_per_atom": 27.9, "interaction_parameter_eV_per_shared_site": 0.483, "formation_energy_eV_per_atom": -0.351, "density_g_per_cm3": 4.08, "volume_Å3_per_atom": 20.63, "volume_above_vegards_law_percent": -0.5, "mean_lengths_of_the_given_structures_bonds_Å": {"Ga–P": 2.37, "As–P": 2.5}}, "ground_state": {"method": "r²SCAN", "program": "dft", "energy_above_hull_meV_per_atom": 105}, "notes_on_the_results": {"notes": ["The cell didn't keep the structure that is given, since it was strained by 5%, so its values are those of a distorted form.", "By a learned potential, AsP would distort in this structure and gain 386 meV per atom. Its energy and volume leave that out, while the alloy's cell was free to distort, so the mixing energy may be too low, and the departure from Vegard's law may be the distortion's.", "Among measured and predicted phases the hull is of GaP (F-43m), As and P, and lies 77 meV per atom below the end members in this structure, from which the mixing energy is taken.", "The structure is the supercell's average, in GaP's symmetry, and the atoms lie up to 0.45 Å from its sites. A learned potential took the relaxation's first steps, and DFT finished it.", "The formation energy is relative to α-Ga, black As (not its usual form) and black P (measured enthalpies usually start from red P or else from white P, which lies higher)."]}, "run_times": {"this_property": ["r²SCAN single point, 2 runs (2 atoms): 5 s (1,024 k-points) and 6 s (6×6×6 k-mesh, spin-polarised) on 4 vCPUs (Intel Xeon).", "r²SCAN relaxation (2 atoms, 6×6×6 k-mesh, 4 steps): 5 s on 4 vCPUs (Intel Xeon).", "r²SCAN single point with band energies, 3 runs (2 atoms, 6×6×6 k-mesh): from 4 s (bands at 69 k-points) to 5 s (bands at 13 k-points) on 4 vCPUs (Intel Xeon), summing to 13 s.", "The learned potential PET-MAD, first guess at the structure, which DFT may not use (2 atoms): 11 s on 4 vCPUs (AMD EPYC).", "r²SCAN single point, 7 runs: from 4 s (2 atoms, 10×10×10 k-mesh, light settings) to 9 s (4 atoms, 500 k-points, spin-polarised, light settings) on 4 vCPUs (AMD EPYC), summing to 45 s.", "r²SCAN single point (60 atoms, 96 k-points): 3.0 min on 16 vCPUs (AMD EPYC).", "r²SCAN relaxation, 5 runs (2 atoms): from 6 s (9×9×9 k-mesh, 2 steps) to 11 s (16×16×16 k-mesh, 4 steps) on 4 vCPUs (AMD EPYC), summing to 45 s.", "r²SCAN relaxation (60 atoms, 48 k-points, 7 steps): 3.8 min on 16 vCPUs (AMD EPYC).", "r²SCAN single point with band energies (2 atoms, 1,024 k-points, bands at 145 k-points): 6 s on 4 vCPUs (AMD EPYC).", "r²SCAN single point with band energies, 2 runs (60 atoms, 3×3×3 k-mesh): 1.8 min (bands at 38 k-points) and 2.7 min (bands at 81 k-points) on 16 vCPUs (AMD EPYC).", "The learned potential PET-MAD, relaxations of the shaken end members, with the choice of their supercell (60 atoms): 2.6 min on 4 vCPUs (AMD EPYC).", "icet and the learned potential PET-MAD, search for a special quasirandom structure, and its relaxation to start DFT from (60 atoms): 1.9 min on 4 vCPUs (AMD EPYC).", "HSE06 single point with band energies (60 atoms, 8 k-points, bands at 1 k-point): 2.4 min on 32 vCPUs (AMD EPYC).", "Together these used 4.8 vCPU-hours.", "Its runs, timed or not, include those on its pure end members."]}}